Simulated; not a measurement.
{"formula": "Ba28Al11", "space_group": "Imm2", "property": "relaxed structure and formation energy", "method": {"name": "r²SCAN", "program": "dft", "known_error": "On alloys and other crystals with few anions or none in our tests, it missed measured formation enthalpies by 0.05 eV per atom and volumes by 1.5% on average. Its competing phases and elements may have used any of our builds. Put on one zero, their energies agreed within 0.13 meV per atom in nine of ten, but about one magnetic run in fifty ended in another state."}, "notes": ["A learned potential took the relaxation's first steps, and DFT finished it. No distortion of lower symmetry was looked for, except any that an order of spins or orbitals brings, so the crystal may be unstable against one.", "The hull is built from a list of measured and predicted phases of these elements, in the same method. Most of those were relaxed by a learned potential and then loosely by DFT, which in a few left the potential's cell as it was.", "The states at the Fermi level are averaged over about 0.1 eV.", "A label such as Ba1 counts that element's sites, in the structure's order.", "The formation energy is relative to bcc Ba and fcc Al.", "Our list of phases has no other structure of this formula, so none was compared."], "caution": "Some of these results are doubtful; see the notes after them.", "structure": {"cell": {"a": 5.991, "b": 69.489, "c": 8.472}, "sites": [["Ba", "2a", 0, 0, 0], ["Ba", "2b", 0, 0.5, 0.1848], ["Ba", "4d", 0, 0.0441, 0.6213], ["Ba", "4d", 0, 0.0596, 0.0758], ["Ba", "4d", 0, 0.1181, 0.7649], ["Ba", "4d", 0, 0.1367, 0.209], ["Ba", "4d", 0, 0.1768, 0.8345], ["Ba", "4d", 0, 0.2246, 0.2166], ["Ba", "4d", 0, 0.238, 0.7503], ["Ba", "4d", 0, 0.2941, 0.0726], ["Ba", "4d", 0, 0.3181, 0.6495], ["Ba", "4d", 0, 0.3536, 0.0298], ["Ba", "4d", 0, 0.404, 0.6594], ["Ba", "4d", 0, 0.4169, 0.1345], ["Ba", "4d", 0, 0.4697, 0.7874], ["Al", "2a", 0, 0, 0.4057], ["Al", "4d", 0, 0.0912, 0.4075], ["Al", "4d", 0, 0.1795, 0.4286], ["Al", "4d", 0, 0.2745, 0.4552], ["Al", "4d", 0, 0.3601, 0.4328], ["Al", "4d", 0, 0.4577, 0.3916]], "relaxed_in": "r²SCAN", "before_relaxation": {"source": "a guess, made by putting other elements into a known structure and scaling its cell", "space_group": "Imm2", "cell": {"a": 5.99, "b": 68.756, "c": 8.466}, "sites": [["Ba", "2a", 0, 0, 0], ["Ba", "2b", 0, 0.5, 0.1857], ["Ba", "4d", 0, 0.0434, 0.6209], ["Ba", "4d", 0, 0.0596, 0.0746], ["Ba", "4d", 0, 0.1172, 0.771], ["Ba", "4d", 0, 0.1366, 0.2066], ["Ba", "4d", 0, 0.1764, 0.8312], ["Ba", "4d", 0, 0.2245, 0.2139], ["Ba", "4d", 0, 0.2375, 0.746], ["Ba", "4d", 0, 0.2938, 0.0678], ["Ba", "4d", 0, 0.3181, 0.6458], ["Ba", "4d", 0, 0.3535, 0.0302], ["Ba", "4d", 0, 0.404, 0.6594], ["Ba", "4d", 0, 0.4168, 0.1346], ["Ba", "4d", 0, 0.4699, 0.7902], ["Al", "2a", 0, 0, 0.4127], ["Al", "4d", 0, 0.0909, 0.4084], ["Al", "4d", 0, 0.1802, 0.4243], ["Al", "4d", 0, 0.2731, 0.4516], ["Al", "4d", 0, 0.3609, 0.4363], ["Al", "4d", 0, 0.4566, 0.3916]]}}, "values": {"formation_energy_eV_per_atom": -0.124, "energy_above_hull_meV_per_atom": 24, "cohesive_energy_eV_per_atom": 2.6, "band_gap_eV": 0.0, "states_at_fermi_level_per_eV_per_atom": 0.58, "unenhanced_sommerfeld_coefficient_mJ_per_K2_per_mol_of_atoms": 1.36, "density_g_per_cm3": 3.9, "volume_Å3_per_atom": 45.21, "magnetic_order": "ferromagnetic", "kind_of_order_is_decided_in_this_method": false, "net_moment_μB_per_formula_unit": 1.39, "dimensions_of_bonding": 3, "is_polar": true, "nearest_neighbours_Å": {"Ba–Al": 3.42}, "neighbours": {"Ba1": "1 Al at 3.44 Å and 10 Ba at 4.01 to 4.44 Å [4 more Al at 4.29 Å]", "Ba2 and Ba11": "4 Al at 3.42 to 3.82 Å and 8 Ba at 3.95 to 4.37 Å [distorted cuboctahedron]", "Ba3": "4 Al (1 at 3.57, 1 at 3.74 and 2 at 3.77 Å) and 8 Ba at 4.00 to 4.44 Å", "Ba4": "3 Al (1 at 3.57 and 2 at 3.59 Å) and 6 Ba at 3.99 to 4.19 Å", "Ba5": "3 Al (1 at 3.56 and 2 at 3.64 Å) and 6 Ba at 3.98 to 4.12 Å", "Ba6": "4 Al (1 at 3.51, 1 at 3.58 and 2 at 3.81 Å) and 8 Ba at 3.98 to 4.37 Å", "Ba7": "3 Al (1 at 3.44 and 2 at 4.03 Å) and 10 Ba at 4.03 to 4.64 Å [2 more Al at 4.64 Å]", "Ba8": "4 Al (1 at 3.62, 2 at 3.73 and 1 at 4.01 Å) and 9 Ba at 3.98 to 4.64 Å", "Ba9": "3 Al (1 at 3.56 and 2 at 3.57 Å) and 7 Ba at 3.98 to 4.62 Å", "Ba10": "3 Al (1 at 3.52 and 2 at 3.72 Å) and 8 Ba at 3.95 to 4.45 Å", "Ba12": "3 Al (1 at 3.44 and 2 at 3.87 Å) and 9 Ba at 4.06 to 4.49 Å", "Ba13": "3 Al (1 at 3.60 and 2 at 3.67 Å) and 6 Ba at 3.99 to 4.54 Å [1 more Al at 4.37 Å]", "Ba14": "3 Al (1 at 3.57 and 2 at 3.60 Å) and 7 Ba at 4.02 to 4.54 Å", "Ba15": "3 Al (1 at 3.45 and 2 at 3.80 Å) and 8 Ba at 3.97 to 4.40 Å", "Al1, Al3 and Al5": "9 Ba at 3.44 to 4.03 Å", "Al2 and Al4": "8 Ba at 3.45 to 4.01 Å [distorted cube]", "Al6": "7 Ba at 3.42 to 3.77 Å"}, "lowest_mixture_of_other_formulas": [{"formula": "Ba4Al5", "space_group": "P6_3/mmc", "share_of_atoms": 0.508, "formation_energy_eV_per_atom": -0.292, "structure_is_from": "the Materials Project"}, {"formula": "Ba", "share_of_atoms": 0.492}], "energy_above_that_mixture_meV_per_atom": 24}, "notes_on_the_results": {"notes": ["The magnetic order is undecided, since the lowest states are too close to rank with confidence. DFT often gives a metal weak moments that the real one lacks, so this one's may not be real."]}, "run_times": {"relaxation_and_ground_state": ["The learned potential PET-MAD, first guess at the structure, which DFT may not use (39 atoms): 10 s on 4 vCPUs (AMD EPYC).", "r²SCAN single point, 19 runs: from 54 s (39 atoms, 49 k-points, light settings) to 21 min (78 atoms, 64 k-points, spin-polarised, light settings) on 16 vCPUs, summing to 2.6 h.", "r²SCAN single point (78 atoms, 50 k-points, spin-polarised, light settings): 25 min on 32 vCPUs (Intel Xeon).", "r²SCAN relaxation, 3 runs (39 atoms, spin-polarised): from 8.7 min (96 k-points, 2 steps) to 63 min (96 k-points, 7 steps) on 16 vCPUs (Intel Xeon), summing to 82 min.", "r²SCAN relaxation (78 atoms, 48 k-points, spin-polarised, 2 steps): 4.3 min on 32 vCPUs (AMD EPYC).", "r²SCAN single point with band energies (39 atoms, 96 k-points, bands at 62 k-points, spin-polarised): 7.6 min on 16 vCPUs (AMD EPYC).", "Together these used 81 vCPU-hours."]}}